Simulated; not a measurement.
{"formula": "TaPd3Pt4", "space_group": "I4/mmm", "property": "Bader charges", "method": {"name": "r²SCAN, with Bader's analysis of the density", "program": "our DFT code", "known_error": "In our tests on over 100 crystals, our DFT code's and VASP's mean charges of an element differed by 0.01 e in the median, and by about 0.3 e at most, in perchlorates, where our DFT code's match a calculation with all the electrons."}, "notes": ["Sites are numbered by element in the order of the structure's list, and are given only where an element's atoms differ by 0.05 e or more.", "A Bader charge is not an oxidation state: in a salt it's usually smaller, and in an alloy it also counts how the atoms share the space.", "Our own script averages the atoms' charges, and gives any maximum of the density on a bond between two like atoms of a non-metal or metalloid to those atoms.", "Electrons between the atoms, as in an electride, count as an atom's unless the density has a maximum there.", "The values leave out spin–orbit coupling."], "structure": {"cell": {"a": 3.951, "c": 15.697}, "sites": [["Ta", "2a", 0, 0, 0], ["Pd", "2b", 0, 0, 0.5], ["Pd", "4e", 0, 0, 0.2525], ["Pt", "8g", 0, 0.5, 0.1209]], "relaxed_in": "r²SCAN", "starting_structure": "a calculated one from the Alexandria database"}, "values": {"mean_charges_e": {"Ta": 1.87, "Pd": -0.03, "Pt": -0.44}, "charges_of_unlike_sites_e": {"Pd1": -0.2, "Pd2": 0.06}, "mean_basin_volumes_Å3": {"Ta": 11.6, "Pd": 14.5, "Pt": 16.9}}, "ground_state": {"method": "r²SCAN", "program": "our DFT code", "energy_above_hull_meV_per_atom": 3, "magnetic_order": "none"}, "run_times": {"this_property": ["Our DFT code, r²SCAN single point with Bader charges (8 atoms, 800 k-points): 25 s on 4 vCPUs (AMD EPYC)."]}}